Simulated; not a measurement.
{"formula": "SrF2", "space_group": "Fm-3m", "property": "relaxed structure and ground state", "method": {"name": "rVV10", "program": "VASP 6.6.1", "in_general": "The crystal is relaxed with density functional theory in VASP, a plane-wave PAW code, using rVV10, a nonlocal van der Waals functional, with spin. DFT starts from a learned potential's guess (PET-MAD or PET-OMat) where that lies near the starting structure, and from the starting structure too where the guess goes far. A few collinear magnetic orders are tried wherever a moment survives, and the relaxation keeps the starting symmetry unless such an order lowers it. All this is at 0 K, for perfectly ordered crystals, without zero-point energy, spin–orbit coupling or a Hubbard U. VASP gives the energies, forces and stresses, and our own optimiser moves the atoms and the cell, with the stress corrected for the finite cutoff."}, "values": {"volume_Å3_per_atom": 16.47, "density_g_per_cm3": 4.22, "formation_energy_eV_per_atom": -4.115, "band_gap_eV": 6.39, "least_direct_gap_eV": 6.49, "magnetic_order": "none"}, "structure": {"cell": {"a": 5.825}, "sites": [["Sr", "4a", 0, 0, 0], ["F", "8c", 0.25, 0.25, 0.25]], "relaxed_in": "rVV10", "starting_structure": "a measured one from the Crystallography Open Database", "before_relaxation": {"space_group": "Fm-3m", "cell": {"a": 5.8}, "sites": [["Sr", "4a", 0, 0, 0], ["F", "8c", 0.25, 0.25, 0.25]]}}, "measured": ["Measured at an unlisted temperature: a = 5.800 Å (Wyckoff, Crystal Structures, volume 1, 1963; COD 9009043). The relaxed volume is 1.3% larger."], "notes_on_the_results": {"notes": ["Relaxed SrF₂: space group Fm-3m, 3 atoms in the primitive cell, 16.47 Å³ per atom, 4.22 g/cm³", "Neighbours: Sr has 8 F at 2.52 Å [SrF₈ cube]. F has 4 Sr at 2.52 Å.", "Formation energy: −4.115 eV per atom, from fcc Sr (space group Fm-3m) and F₂ molecules.", "Magnetism: no moments survive from a start with parallel spins.", "Band gap (rVV10): 6.39 eV, indirect, from X to Γ. The least direct gap is 6.49 eV, at Γ."]}, "run_times": {"this_calculation": ["VASP, rVV10 single point, 2 runs (3 atoms): 11 s (5×5×5 k-mesh, spin-polarised, light settings) and 13 s (7×7×7 k-mesh) on 16 vCPUs (AMD EPYC).", "The learned potential PET-OMat, finite-difference Hessian to precondition DFT's relaxation (3 atoms): 12 s on 4 vCPUs (AMD EPYC).", "VASP, rVV10 relaxation (3 atoms, 5×5×5 k-mesh, 3 steps): 83 s on 16 vCPUs (AMD EPYC).", "VASP, rVV10 single point with band energies (3 atoms, 6×6×6 k-mesh, bands at 52 k-points): 20 s on 16 vCPUs (AMD EPYC).", "Together these used 35 vCPU-minutes."]}}